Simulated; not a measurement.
{"formula": "HfMnRu2", "space_group": "Fm-3m", "property": "magnetic ground state among collinear orders", "method": {"name": "r²SCAN", "program": "dft", "known_error": "On metals of V to Ni other than oxides and halides in our tests, it told rightly whether a magnet has a net moment or is an antiferromagnet in 82 of 96, made strong magnets' net moments 14% too large on average, and gave moments to 13 of 22 that have no magnetic order. Its competing phases and elements may have used any of our builds. Put on one zero, their energies agreed within 0.13 meV per atom in nine of ten, but about one magnetic run in fifty ended in another state."}, "notes": ["The moments are spins alone, and a site's is that within a sphere whose radius is about 0.4 of its atom's shortest bond.", "The values with spin–orbit coupling rest on a further run, with no atom moved and the spins started along c. All the others leave it out.", "Plain r²SCAN's moments in the antiferromagnetic metals that we tested were about right where the measured ones are large, but 1 to 2 μB too high where those are about 2 μB or less. Plain r²SCAN also gives moments, small or large, to many metals that have no magnetic order."], "caution": "Some of these results are doubtful; see the notes after them.", "structure": {"cell": {"a": 6.254}, "sites": [["Hf", "4a", 0, 0, 0], ["Mn", "4b", 0.5, 0.5, 0.5], ["Ru", "8c", 0.25, 0.25, 0.25]], "relaxed_in": "r²SCAN", "starting_structure": "a calculated one from the Alexandria database"}, "values": {"magnetic_order": "antiferromagnetic", "kind_of_order_is_decided_in_this_method": true, "net_moment_μB_per_formula_unit": 0.0, "site_moments_μB": {"Mn": [3.75, -3.75], "Ru": [0.24, -0.24]}, "with_spin_orbit": {"sizes_of_spin_moments_μB": {"Mn": 3.75, "Ru": 0.25}}, "without_it_on_the_same_k_points": {"sizes_of_spin_moments_μB": {"Mn": 3.75, "Ru": 0.25}}, "list_of_orders": [{"order": "the ground state's order (spins opposed in half of the Mn–Mn pairs at 4.42 Å and all at 6.25 Å)", "energy_meV_per_magnetic_atom": -50}, {"order": "parallel spins", "energy_meV_per_magnetic_atom": 0}, {"order": "spins opposed in 2/3 of the Mn–Mn pairs at 4.42 Å and 1/3 at 6.25 Å", "energy_meV_per_magnetic_atom": 38}, {"order": "spins opposed in 2/3 of the Mn–Mn pairs at 4.42 Å and none at 6.25 Å", "energy_meV_per_magnetic_atom": 98}]}, "ground_state": {"method": "r²SCAN", "program": "dft", "energy_above_hull_meV_per_atom": 51}, "notes_on_the_results": {"notes": ["By their coarse meshes of k-points, the list's energies can be several meV off.", "Spins are opposed in half of the Mn–Mn pairs at 4.42 Å and in all at 6.25 Å. The spins form alternating (111) layers, 3.6 Å apart.", "This is the lowest state found from four collinear starts. The list's distances and energies, per Mn, are from rougher runs with fewer k-points, on the structure relaxed from parallel spins. With the two compared states relaxed and with the full k-points, this state lies 53 meV per Mn below parallel spins.", "In its magnetic order, a distortion strains the crystal by up to 0.4%, which is averaged out in the structure that is given."]}}